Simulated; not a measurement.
{"formula": "Pb2Cd3(SeO3)4I2", "space_group": "P2/c", "property": "relaxed structure and formation energy", "method": {"name": "r²SCAN", "program": "dft", "known_error": "On oxides and halides in our tests, it missed measured formation enthalpies by 0.07 eV per atom and volumes by 1% on average. Its competing phases and elements may have used any of our builds. Put on one zero, their energies agreed within 0.13 meV per atom in nine of ten, but about one magnetic run in fifty ended in another state."}, "notes": ["A learned potential took the relaxation's first steps, and DFT finished it. No distortion of lower symmetry was looked for, except any that an order of spins or orbitals brings, so the crystal may be unstable against one.", "The values with spin–orbit coupling rest on a further run, with no atom moved. All the others leave it out. In our tests on four compounds of Pb, formation energies lay 0.12 eV per atom below measured enthalpies on average without the coupling, and 0.03 below with it.", "The hull is built from a list of measured and predicted phases of these elements, in the same method. Most of those were relaxed by a learned potential and then loosely by DFT, which in a few left the potential's cell as it was.", "Without spin–orbit coupling, which lowers free atoms of Tl, Pb, Bi and Po, the cohesive energy is too high.", "A label such as Cd1 counts that element's sites, in the structure's order.", "Our list of phases has no other structure of this formula, so none was compared.", "The gap in r²SCAN is typically 20 to 30% too narrow, by our tests.", "With spin–orbit coupling a gap in r²SCAN is usually too narrow, so it needn't be nearer the real one than the gap without."], "caution": "Some of these results are doubtful; see the notes after them.", "values": {"formation_energy_eV_per_atom": -1.082, "energy_above_hull_meV_per_atom": 0, "cohesive_energy_eV_per_atom": 3.5, "band_gap_eV": 3.39, "gap_is_direct": false, "least_direct_gap_eV": 3.45, "density_g_per_cm3": 5.61, "volume_Å3_per_atom": 19.49, "magnetic_order": "none", "formation_energy_with_spin_orbit_eV_per_atom": -1.05, "band_gap_with_spin_orbit_eV": 3.0, "least_direct_gap_with_spin_orbit_eV": 3.0, "dimensions_of_bonding": 3, "is_polar": false, "nearest_neighbours_Å": {"Se–O": 1.68, "Cd–O": 2.28, "Pb–O": 2.41, "Pb–I": 3.45}, "neighbours": {"Pb": "4 O at 2.41 to 2.62 Å and 3 I (1 at 3.45, 1 at 3.47 and 1 at 3.52 Å)", "Cd1": "8 O at 2.29 to 2.51 Å", "Cd2": "8 O at 2.28 to 2.94 Å [1 more O at 3.40 Å]", "Se1 and Se2": "3 O at 1.68 to 1.75 Å [SeO₃ trigonal pyramid]", "I": "3 Pb (1 at 3.45, 1 at 3.47 and 1 at 3.52 Å)", "O1 and O3": "1 Se at 1.68 to 1.70 Å and 2 Cd at 2.28 to 2.48 Å", "O2 and O5": "1 Se at 1.71 to 1.73 Å, 2 Cd (1 at 2.28 to 2.30 and 1 at 2.63 to 2.94 Å) and 1 Pb at 2.51 to 2.62 Å", "O4 and O6": "1 Se at 1.71 to 1.75 Å, 2 Cd at 2.38 to 2.65 Å and 1 Pb at 2.41 to 2.57 Å"}, "shortest_distances_of_other_pairs_Å": {"Cd–Se": 3.24, "Pb–Se": 3.62, "Cd–Cd": 3.71, "Pb–Cd": 3.89}, "lowest_mixture_of_other_formulas": [{"formula": "CdSeO3", "space_group": "Pnma", "share_of_atoms": 0.652, "formation_energy_eV_per_atom": -1.119, "structure_is_from": "the Materials Project"}, {"formula": "Pb3(SeO3)2I2", "space_group": "C2/c", "share_of_atoms": 0.283, "formation_energy_eV_per_atom": -1.045, "structure_is_from": "the Materials Project"}, {"formula": "PbI2", "space_group": "P6_3mc", "share_of_atoms": 0.065, "formation_energy_eV_per_atom": -0.768, "structure_is_from": "the Materials Project"}], "energy_above_that_mixture_meV_per_atom": -7}, "structure": {"cell": {"a": 11.211, "b": 5.42, "c": 16.746, "beta": 118.21}, "sites": [["Pb", "4g", 0.2942, 0.25, 0.0048], ["Cd", "2e", 0, 0.8143, 0.25], ["Cd", "4g", 0.0065, 0.2877, 0.0919], ["Se", "4g", 0.2026, 0.2394, 0.629], ["Se", "4g", 0.2303, 0.2477, 0.3454], ["I", "4g", 0.491, 0.2413, 0.8954], ["O", "4g", 0.0738, 0.317, 0.6507], ["O", "4g", 0.1483, 0.0265, 0.0676], ["O", "4g", 0.1368, 0.1561, 0.2372], ["O", "4g", 0.1566, 0.0455, 0.3908], ["O", "4g", 0.1561, 0.4486, 0.5408], ["O", "4g", 0.1558, 0.4886, 0.8567]], "relaxed_in": "r²SCAN", "before_relaxation": {"source": "a calculated one from the Materials Project", "space_group": "P2/c", "cell": {"a": 11.355, "b": 5.515, "c": 16.895, "beta": 119.15}, "sites": [["Pb", "4g", 0.2962, 0.249, 0.0084], ["Cd", "2e", 0, 0.8019, 0.25], ["Cd", "4g", 0.004, 0.2813, 0.0906], ["Se", "4g", 0.2038, 0.2421, 0.6309], ["Se", "4g", 0.2353, 0.2445, 0.3483], ["I", "4g", 0.4912, 0.2452, 0.8964], ["O", "4g", 0.0723, 0.3168, 0.65], ["O", "4g", 0.1472, 0.0179, 0.0647], ["O", "4g", 0.1501, 0.165, 0.237], ["O", "4g", 0.1543, 0.034, 0.3866], ["O", "4g", 0.1584, 0.4572, 0.5435], ["O", "4g", 0.1578, 0.4964, 0.8606]]}}, "notes_on_the_results": {"notes": ["Through its 3 I and 4 O, Pb shares edges with 2 Pb and 4 Cd, and corners with 2 Pb and 4 Se. Through its 8 O, Cd1 shares edges with 2 Pb, 4 Cd and 2 Se, and corners with 4 Se. Through its 8 O, Cd2 shares edges with 3 Pb, 4 Cd and 3 Se, and corners with 2 Se. Through its 3 O, each Se shares edges with 2 Cd, and corners with 2 Pb and 2 Cd.", "The formation energy is relative to fcc Pb, hcp Cd, trigonal Se, solid I₂ and O₂ molecules.", "The relaxed crystal is itself among the listed phases, one from the Materials Project, and the Materials Project or the COD lists a sample in its space group.", "No moments survive from a start with parallel spins.", "The band gap is indirect, from a point near k = (0, 0.43, 0) to Γ. The least direct gap lies at Γ. Here k is in the reciprocal axes of the conventional cell.", "Its band edges weren't searched for again with spin–orbit coupling, so its gap with that may be too wide."]}, "run_times": {"relaxation_and_ground_state": ["The learned potential PET-MAD, first guess at the structure, which DFT may not use (46 atoms): 22 s on 4 vCPUs (AMD EPYC).", "r²SCAN single point (46 atoms, 12 k-points, spin-polarised): 12 s on 16 vCPUs (AMD EPYC).", "r²SCAN single point (46 atoms, 8 k-points): 31 s on 4 vCPUs (Intel Xeon).", "r²SCAN relaxation, 2 runs (46 atoms): 50 s (48 k-points, 2 steps) and 52 s (12 k-points, 9 steps) on 16 vCPUs (Intel Xeon).", "r²SCAN single point with band energies, 3 runs (46 atoms, 12 k-points): from 10 s (bands at 9 k-points) to 53 s (bands at 45 k-points) on 16 vCPUs, summing to 87 s.", "r²SCAN+SOC single point with band energies (46 atoms, 8 k-points, bands at 13 k-points): 40 s on 16 vCPUs (AMD EPYC).", "Together these used 68 vCPU-minutes."]}}